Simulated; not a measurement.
{"formula": "MgNiF5", "space_group": "C2/c", "property": "infrared spectrum", "method": {"name": "r²SCAN+U (U = 2.4 eV on Ni), from the harmonic vibrations at Γ and the Born charges, with those charges from Berry phases, and with the electronic permittivity in HSE06", "program": "dft", "known_error": "In our tests of r²SCAN on 200 measured infrared and Raman lines of 41 crystals, half of the frequencies were within 1.6% and nine in ten within 7%, soft ones worst, but no intensity was compared with a measurement; none of those tests was on a magnet."}, "notes": ["In our tests HSE06's electronic permittivity was 5% below the measured one in MnO, and 7 to 25% below PBEsol+U's in four oxides.", "By symmetry, the optical modes are 8Ag + 10Bg, seen in Raman spectra alone; and 10Au + 11Bu, seen in infrared spectra alone.", "Only a few kinds of bond are examined in naming a mode's motion, so it may also stretch others.", "The lines are at their harmonic, transverse frequencies. Stability away from Γ wasn't calculated. Intensities are areas, averaged over directions and for a mole of the formula as it's written. A relative one has the largest as 100, and is null where symmetry forbids the line. Brackets give the direction of the field that is absorbed. Only the main shares of the kinetic energy are given.", "The remaining notes are on the crystal's structure and ground state.", "In our tests on five chlorides and bromides, the gap in r²SCAN with a U was up to 1.5 eV too narrow. We have tested no fluoride, whose gap may be several eV too narrow.", "r²SCAN+U can choose the wrong magnetic order, or give one to a crystal that really has none."], "caution": "Some of these results are doubtful; see the notes after them.", "structure": {"cell": {"a": 8.341, "b": 5.854, "c": 7.425, "beta": 117.35}, "sites": [["Mg", "4e", 0, 0.466, 0.25], ["Ni", "4a", 0, 0, 0], ["F", "4e", 0, 0.122, 0.25], ["F", "8f", 0.0264, 0.3012, 0.9585], ["F", "8f", 0.2389, 0.0382, 0.6348]], "relaxed_in": "r²SCAN+U (U = 2.4 eV on Ni)", "starting_structure": "a calculated one from the Materials Project"}, "values": {"infrared_active_lines": 21, "strongest_line_cm-1": 653, "its_intensity_km_per_mol": 518, "total_intensity_km_per_mol": 2047, "highest_polar_longitudinal_frequency_cm-1": 763, "lines": [{"frequency_cm-1": 20, "symmetry": "Bg", "relative_intensity": null, "raman_active": true, "kinetic_energy": "F 99%"}, {"frequency_cm-1": 61, "symmetry": "Bg", "relative_intensity": null, "raman_active": true, "kinetic_energy": "F 99%"}, {"frequency_cm-1": 75, "symmetry": "Bu (⊥ b)", "relative_intensity": 11, "raman_active": false, "kinetic_energy": "F 56%, Ni 24%, Mg 20%"}, {"frequency_cm-1": 85, "symmetry": "Ag", "relative_intensity": null, "raman_active": true, "kinetic_energy": "F 100%"}, {"frequency_cm-1": 117, "symmetry": "Bg", "relative_intensity": null, "raman_active": true, "kinetic_energy": "F 68%, Mg 32%"}, {"frequency_cm-1": 155, "symmetry": "Au (∥ b)", "relative_intensity": 0, "raman_active": false, "kinetic_energy": "F 81%, Ni 19%"}, {"frequency_cm-1": 161, "symmetry": "Ag", "relative_intensity": null, "raman_active": true, "kinetic_energy": "F 99%"}, {"frequency_cm-1": 175, "symmetry": "Bu (⊥ b)", "relative_intensity": 20, "raman_active": false, "kinetic_energy": "F 47%, Mg 47%"}, {"frequency_cm-1": 185, "symmetry": "Au (∥ b)", "relative_intensity": 2, "raman_active": false, "kinetic_energy": "F 81%, Ni 17%"}, {"frequency_cm-1": 192, "symmetry": "Bu (⊥ b)", "relative_intensity": 0, "raman_active": false, "kinetic_energy": "F 99%"}, {"frequency_cm-1": 212, "symmetry": "Ag", "relative_intensity": null, "raman_active": true, "kinetic_energy": "F 85%"}, {"frequency_cm-1": 224, "symmetry": "Au (∥ b)", "relative_intensity": 8, "raman_active": false, "kinetic_energy": "F 70%, Ni 20%"}, {"frequency_cm-1": 237, "symmetry": "Au (∥ b)", "relative_intensity": 13, "raman_active": false, "kinetic_energy": "F 77%, Mg 15%"}, {"frequency_cm-1": 248, "symmetry": "Bu (⊥ b)", "relative_intensity": 5, "raman_active": false, "kinetic_energy": "F 80%"}, {"frequency_cm-1": 258, "symmetry": "Bg", "relative_intensity": null, "raman_active": true, "kinetic_energy": "F 96%"}, {"frequency_cm-1": 264, "symmetry": "Ag", "relative_intensity": null, "raman_active": true, "kinetic_energy": "F 70%, Mg 30%"}, {"frequency_cm-1": 274, "symmetry": "Bu (⊥ b)", "relative_intensity": 9, "raman_active": false, "kinetic_energy": "F 56%, Ni 41%"}, {"frequency_cm-1": 289, "symmetry": "Ag", "relative_intensity": null, "raman_active": true, "kinetic_energy": "F 76%, Mg 24%"}, {"frequency_cm-1": 294, "symmetry": "Bg", "relative_intensity": null, "raman_active": true, "kinetic_energy": "F 68%, Mg 32%"}, {"frequency_cm-1": 296, "symmetry": "Au (∥ b)", "relative_intensity": 0, "raman_active": false, "kinetic_energy": "F 59%, Ni 41%"}, {"frequency_cm-1": 305, "symmetry": "Bu (⊥ b)", "relative_intensity": 18, "raman_active": false, "kinetic_energy": "F 70%, Mg 19%"}, {"frequency_cm-1": 315, "symmetry": "Bg", "relative_intensity": null, "raman_active": true, "kinetic_energy": "F 65%, Mg 35%"}, {"frequency_cm-1": 331, "symmetry": "Bu (⊥ b)", "relative_intensity": 31, "raman_active": false, "kinetic_energy": "F 55%, Ni 39%"}, {"frequency_cm-1": 333, "symmetry": "Au (∥ b)", "relative_intensity": 2, "raman_active": false, "kinetic_energy": "F 52%, Ni 44%"}, {"frequency_cm-1": 334, "symmetry": "Bg", "relative_intensity": null, "raman_active": true, "kinetic_energy": "Mg 72%, F 28%"}, {"frequency_cm-1": 381, "symmetry": "Au (∥ b)", "relative_intensity": 41, "raman_active": false, "kinetic_energy": "F 64%, Mg 32%"}, {"frequency_cm-1": 384, "symmetry": "Ag", "relative_intensity": null, "raman_active": true, "kinetic_energy": "F 75%, Mg 25%"}, {"frequency_cm-1": 408, "symmetry": "Bu (⊥ b)", "relative_intensity": 25, "raman_active": false, "kinetic_energy": "Mg 63%, Ni 27%"}, {"frequency_cm-1": 421, "symmetry": "Au (∥ b)", "relative_intensity": 2, "raman_active": false, "kinetic_energy": "Ni 44%, F 33%, Mg 23%"}, {"frequency_cm-1": 439, "symmetry": "Bg", "relative_intensity": null, "raman_active": true, "kinetic_energy": "F 93%", "motion": "stretches Ni–F"}, {"frequency_cm-1": 444, "symmetry": "Ag", "relative_intensity": null, "raman_active": true, "kinetic_energy": "F 96%", "motion": "stretches Ni–F"}, {"frequency_cm-1": 469, "symmetry": "Bu (⊥ b)", "relative_intensity": 34, "raman_active": false, "kinetic_energy": "F 87%", "motion": "stretches Ni–F"}, {"frequency_cm-1": 501, "symmetry": "Bg", "relative_intensity": null, "raman_active": true, "kinetic_energy": "F 95%", "motion": "stretches Ni–F"}, {"frequency_cm-1": 578, "symmetry": "Bu (⊥ b)", "relative_intensity": 7, "raman_active": false, "kinetic_energy": "F 64%, Ni 35%", "motion": "stretches Ni–F"}, {"frequency_cm-1": 582, "symmetry": "Au (∥ b)", "relative_intensity": 62, "raman_active": false, "kinetic_energy": "F 62%, Ni 38%", "motion": "stretches Ni–F"}, {"frequency_cm-1": 614, "symmetry": "Ag", "relative_intensity": null, "raman_active": true, "kinetic_energy": "F 100%", "motion": "stretches Ni–F"}, {"frequency_cm-1": 638, "symmetry": "Bg", "relative_intensity": null, "raman_active": true, "kinetic_energy": "F 89%", "motion": "stretches Ni–F"}, {"frequency_cm-1": 653, "symmetry": "Bu (⊥ b)", "relative_intensity": 100, "raman_active": false, "kinetic_energy": "F 68%, Ni 30%", "motion": "stretches Ni–F"}, {"frequency_cm-1": 668, "symmetry": "Au (∥ b)", "relative_intensity": 6, "raman_active": false, "kinetic_energy": "F 69%, Ni 31%", "motion": "stretches Ni–F"}]}, "ground_state": {"method": "r²SCAN+U", "program": "dft", "energy_above_hull_meV_per_atom": 43, "magnetic_order": "antiferromagnetic"}, "notes_on_the_results": {"notes": ["The Born charges, as means over directions and each element's atoms, are 2.46 for Mg, 2.49 for Ni and −0.99 for F. A line's dipole needn't follow from the mean Born charges, since their principal values run from −1.85 to −0.46 for F.", "The lowest vibration at Γ, at 20 cm⁻¹, is too near zero to tell whether the crystal would distort."]}, "run_times": {"this_property": ["r²SCAN+U finite-difference Γ-point phonons with their ground state (14 atoms, 96 k-points, spin-polarised): 8.6 min on 16 vCPUs (Intel Xeon).", "r²SCAN+U single point with Berry-phase polarisation, 22 runs (14 atoms, 6×6×6 k-mesh, spin-polarised): 18 s to 2.0 min each on 16 vCPUs (Intel Xeon), summing to 19 min.", "HSE06 single point (14 atoms, 32 k-points, spin-polarised): 8.0 min on 16 vCPUs (Intel Xeon).", "HSE06 DFPT permittivity and Born charges with their ground state (14 atoms, 32 k-points, further k-points of its own for the field's response, spin-polarised): 11 min on 16 vCPUs (Intel Xeon).", "Together these used 13 vCPU-hours."]}}